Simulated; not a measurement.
{"formula": "KAgTcBr6", "space_group": "P-31c", "property": "Bader charges", "method": {"name": "r²SCAN+rVV10, with Bader's analysis of the density", "program": "our DFT code", "known_error": "In our tests on over 100 crystals, our DFT code's and VASP's mean charges of an element differed by 0.01 e in the median, and by about 0.3 e at most, in perchlorates, where our DFT code's match a calculation with all the electrons."}, "notes": ["A Bader charge is not an oxidation state: in a salt it's usually smaller, and in an alloy it also counts how the atoms share the space.", "Our own script averages the atoms' charges, and gives any maximum of the density on a bond between two like atoms of a non-metal or metalloid to those atoms.", "The remaining notes are on the crystal's structure and ground state.", "Without a U, the gap in r²SCAN+rVV10 of a compound with moments on an open d shell can be several times too narrow.", "r²SCAN+rVV10 can choose the wrong magnetic order, or give one to a crystal that really has none."], "values": {"mean_charges_e": {"K": 0.85, "Ag": 0.55, "Tc": 1.44, "Br": -0.47}, "mean_basin_volumes_Å3": {"K": 21.8, "Ag": 20.4, "Tc": 13.9, "Br": 37.5}}, "structure": {"cell": {"a": 7.091, "c": 13.104}, "sites": [["K", "2b", 0, 0, 0], ["Ag", "2c", "1/3", "2/3", 0.25], ["Tc", "2d", "2/3", "1/3", 0.25], ["Br", "12i", 0.0346, 0.3888, 0.6378]], "relaxed_in": "r²SCAN+rVV10", "starting_structure": "a calculated one from the Alexandria database"}, "ground_state": {"method": "r²SCAN+rVV10", "program": "our DFT code", "energy_above_hull_meV_per_atom": 56, "magnetic_order": "antiferromagnetic"}, "run_times": {"this_property": ["Our DFT code, r²SCAN+rVV10 single point with Bader charges (36 atoms, 54 k-points, spin-polarised): 2.4 min on 16 vCPUs (Intel Xeon)."]}}